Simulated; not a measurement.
{"formula": "CaWO4", "space_group": "I4_1/a", "property": "electronic permittivity and Born charges", "method": {"name": "HSE06 perturbation theory, with the ions held, on the structure from r²SCAN", "program": "dft", "known_error": "In our tests of HSE06 on 19 crystals without moments, the electronic permittivity was typically 2% from the measured one, and at worst 35% too low."}, "notes": ["The indices and the reflectance, at normal incidence, hold well below the gap and above the vibrations, and the polarisability is by Clausius and Mossotti's relation. A single permittivity is a mean over directions, and the single index and the reflectance follow from the mean electronic permittivity. The principal indices are listed lowest first, and the birefringence is their spread.", "Tensors have x along a and y in the plane of a and b, and a Born tensor is that of the atom at its site's listed position, with a row for each direction of the field.", "The structure's stability wasn't tested in HSE06.", "The values leave out spin–orbit coupling.", "The remaining notes are on the crystal's structure and ground state.", "In a wide-gap oxide of Ti, V, Nb, Ta, Mo or W, the gap in r²SCAN is typically 0 to 15% below the measured edge of absorption, by our tests."], "values": {"electronic_permittivity": 3.45, "refractive_index": 1.86, "principal_refractive_indices": [1.854, 1.854, 1.866], "birefringence": 0.012, "reflectance_below_the_gap": 0.09, "electronic_polarisability_Å3_per_formula_unit": 8.37, "electronic_permittivity_tensor": [[3.44, 0, 0], [0, 3.44, 0], [0, 0, 3.48]], "born_charges_e": [{"site": "Ca", "mean": 2.8, "tensor": [[2.88, -0.15, 0], [0.15, 2.88, 0], [0, 0, 2.63]]}, {"site": "W", "mean": 4.72, "tensor": [[4.59, 0.24, 0], [-0.24, 4.59, 0], [0, 0, 5.0]]}, {"site": "O", "mean": -1.88, "tensor": [[-1.64, 0.67, -0.66], [0.72, -2.1, 0.68], [-0.53, 0.8, -1.91]]}]}, "measured": ["The measured refractive index is 1.892, for light of 2,000 nm polarised along c, by minimum deviation in a prism, on a single crystal (Bond, Journal of Applied Physics, 1965).", "The measured refractive index is 1.879, for light of 2,000 nm polarised in the basal plane, by minimum deviation in a prism, on a single crystal (Bond, Journal of Applied Physics, 1965).", "An index that is measured with visible or near-infrared light lies above its long-wavelength limit, and the more so the nearer the light is to the gap.", "Measured: electronic permittivity 3.4 (in the basal plane).", "Measured: electronic permittivity 3.75 (scheelite, along c).", "Measured: refractive index 1.92 (scheelite, at 589 nm, mean index).", "Measured: refractive index 1.918 (scheelite, at 589 nm).", "Measured: refractive index 1.9 (scheelite, at 589 nm).", "Measured: size of the birefringence 0.016 (scheelite, single crystal, at 589 nm).", "Measured: size of the birefringence 0.016 (scheelite, at 589 nm, natural)."], "structure": {"origin_choice": 2, "cell": {"a": 5.243, "c": 11.341}, "sites": [["Ca", "4a", 0, 0.25, 0.125], ["W", "4b", 0, 0.25, 0.625], ["O", "16f", 0.1535, 0.0087, 0.711]], "relaxed_in": "r²SCAN", "starting_structure": "a calculated one from the Materials Project"}, "ground_state": {"method": "r²SCAN", "program": "dft", "energy_above_hull_meV_per_atom": 0, "magnetic_order": "none"}, "notes_on_the_results": {"notes": ["The remaining notes are on the crystal's structure and ground state.", "The crystal's relaxation began in space group C2/c with 12 atoms in the primitive cell, and ended within 0.03 Å of the higher symmetry of space group I4_1/a.", "An estimate puts this formula's other structure higher. It rests on a stored DFT result in the DFT code's r²SCAN+rVV10, shifted by a fit to the scale of the DFT code's r²SCAN. Only the shift depends on a structure that a learned potential relaxed."]}, "run_times": {"this_property": ["HSE06 single point (12 atoms, 16 k-points): 17 s on 16 vCPUs (AMD EPYC).", "HSE06 DFPT permittivity and Born charges with their ground state (12 atoms, 16 k-points): 1.9 min on 16 vCPUs (AMD EPYC).", "Together these used 35 vCPU-minutes."]}}